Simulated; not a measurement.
{"formula": "Ca4NiCu", "space_group": "C2/c", "property": "relaxed structure and formation energy", "method": {"name": "r²SCAN", "program": "dft", "known_error": "On magnetic metals in our tests, it missed measured formation enthalpies by 0.08 eV per atom and volumes by 2% on average. Its competing phases and elements may have used any of our builds. Put on one zero, their energies agreed within 0.13 meV per atom in nine of ten, but about one magnetic run in fifty ended in another state."}, "notes": ["A learned potential took the relaxation's first steps, and DFT finished it. No distortion of lower symmetry was looked for, except any that an order of spins or orbitals brings, so the crystal may be unstable against one.", "The hull is built from a list of measured and predicted phases of these elements, in the same method. Most of those were relaxed by a learned potential and then loosely by DFT, which in a few left the potential's cell as it was.", "In our tests the cohesive energies of 22 transition metals missed by 0.4 eV per atom on average, and a compound carries its elements' errors in proportion.", "The states at the Fermi level are averaged over about 0.1 eV.", "A label such as Ca1 counts that element's sites, in the structure's order.", "The formation energy is relative to fcc Ca, ferromagnetic fcc Ni and fcc Cu.", "Our list of phases has no other structure of this formula, so none was compared."], "caution": "Some of these results are doubtful; see the notes after them.", "structure": {"cell": {"a": 9.266, "b": 13.597, "c": 6.505, "beta": 124.34}, "sites": [["Ca", "8f", 0.1256, 0.1772, 0.0984], ["Ca", "8f", 0.204, 0.4408, 0.2687], ["Ni", "4e", 0, 0.0017, 0.25], ["Cu", "4e", 0, 0.6349, 0.25]], "relaxed_in": "r²SCAN", "before_relaxation": {"source": "a guess, made by putting other elements into a known structure and scaling its cell", "space_group": "C2/c", "cell": {"a": 9.32, "b": 13.508, "c": 6.625, "beta": 124.39}, "sites": [["Ca", "8f", 0.124, 0.1777, 0.0937], ["Ca", "8f", 0.2004, 0.4409, 0.2664], ["Ni", "4e", 0, 0.0033, 0.25], ["Cu", "4e", 0, 0.6356, 0.25]]}}, "values": {"formation_energy_eV_per_atom": -0.002, "energy_above_hull_meV_per_atom": 83, "cohesive_energy_eV_per_atom": 2.81, "band_gap_eV": 0.0, "states_at_fermi_level_per_eV_per_atom": 0.57, "unenhanced_sommerfeld_coefficient_mJ_per_K2_per_mol_of_atoms": 1.34, "density_g_per_cm3": 2.77, "volume_Å3_per_atom": 28.2, "magnetic_order": "antiferromagnetic", "kind_of_order_is_decided_in_this_method": false, "net_moment_μB_per_formula_unit": 0.0, "dimensions_of_bonding": 3, "is_polar": false, "nearest_neighbours_Å": {"Ca–Ni": 2.87, "Ca–Cu": 2.97}, "neighbours": {"Ca1": "2 Ni at 3.05 and 3.07 Å, 2 Cu at 3.08 and 3.17 Å and 8 Ca at 3.47 to 3.88 Å", "Ca2": "2 Ni at 2.87 and 2.93 Å, 2 Cu at 2.97 and 3.21 Å and 9 Ca at 3.47 to 3.88 Å", "Ni": "8 Ca at 2.87 to 3.07 Å and 2 Ni at 3.25 Å", "Cu": "8 Ca at 2.97 to 3.21 Å"}, "lowest_mixture_of_other_formulas": [{"formula": "Ca2Cu", "space_group": "Pnma", "share_of_atoms": 0.5, "formation_energy_eV_per_atom": -0.084, "structure_is_from": "the Materials Project"}, {"formula": "Ca3Ni2", "space_group": "C2/m", "share_of_atoms": 0.417, "formation_energy_eV_per_atom": -0.102, "structure_is_from": "our own calculations"}, {"formula": "Ca", "share_of_atoms": 0.083}], "energy_above_that_mixture_meV_per_atom": 83}, "notes_on_the_results": {"notes": ["The magnetic order is undecided, since the lowest states are too close to rank with confidence. DFT often gives a metal weak moments that the real one lacks, so this one's may not be real."]}, "run_times": {"relaxation_and_ground_state": ["The learned potential PET-OMat, first guess at the structure, which DFT may not use (12 atoms): 10 s on 4 vCPUs (AMD EPYC).", "r²SCAN single point, 2 runs (12 atoms): 19 s (90 k-points, light settings) and 36 s (36 k-points, spin-polarised) on 4 vCPUs (AMD EPYC).", "r²SCAN single point, 14 runs: from 12 s (12 atoms, 288 k-points) to 2.4 min (24 atoms, 144 k-points, spin-polarised) on 16 vCPUs (AMD EPYC), summing to 13 min.", "r²SCAN relaxation, 2 runs (12 atoms, 120 k-points): 18 s (4 steps) and 38 s (spin-polarised, 5 steps) on 16 vCPUs (AMD EPYC).", "r²SCAN single point with band energies (24 atoms, 144 k-points, bands at 164 k-points, spin-polarised): 2.4 min on 16 vCPUs (AMD EPYC).", "Together these used 4.4 vCPU-hours."]}}